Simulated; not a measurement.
{"stack": "orthorhombic Hf₀.₅Zr₀.₅O₂ between W(001) electrodes with 6.0 more O per nm²", "model": "The clean cell has 274 atoms and an area of 133 Å², with sides of 11.4 and 11.7 Å. It repeats the electrode and the oxide with no vacuum, so it's a shorted capacitor with two interfaces, whose outer planes of metal are 18.6 Å apart. The electrode is 6 atomic planes of bcc W(001). It's strained by +3.0% and −1.2% in the plane, to fit the oxide, which has r²SCAN's lattice. The oxide has 8 O atoms beyond its formula for each interface. Its interior is polarised across the layers, from interface 2 towards interface 1, and its planes of Hf and Zr alternate. From interface 1 to 2, its planes of 10 cations have 18, 20, 20, 20, 20, 20 and 18 O atoms before, between and after them. The learned potential PET-MAD annealed its faces from 2200 K, with springs that kept the electrode whole and the layers from mixing. r²SCAN took the lowest of 3 such stacks, tried 14 local disturbances on it (none of the last round lowered it by over 0.06 eV), and relaxed its atoms and period. It is one model, and a real interface has many structures. ", "method": "Plane-wave PAW DFT, with waves that fade out about a cutoff of 510 eV and end at 561, a shifted 2×2×1 k-mesh and 0.2 eV of Gaussian smearing, extrapolated to none. The meta-GGA r²SCAN relaxed all the atoms. The screened hybrid HSE06, the meta-GGA LAK and the GGA PBEsol are single points on its structures. Each functional's last run had a search for lower electronic states, and a free spin unless a note says otherwise. A hybrid gives the oxide the widest gap of these, and is the least suited to the metal. The edges of orthorhombic Hf₀.₅Zr₀.₅O₂ are its own crystal's, unstrained, over the whole zone and with r²SCAN's shift from spin–orbit coupling. The edges are lined up by the potential at the oxide's inner atoms, and followed along its slope to 2 Å from the metal's outer plane.", "known_errors": "Against 10 measured barriers for electrons, in stacks with stoichiometric interfaces, HSE06 was 1.34 eV off on average (42% of their size), mostly too low. That failed our check, as it did no better between like cases than predicting no change. Against 8 measured barriers for electrons, in stacks with oxidised interfaces, HSE06 was 0.80 eV off on average (25% of their size), mostly too low. That failed our check, as it did no better between like cases than predicting no change. A defect's shift of the barrier had the measured sign in 9 of 9 cases in HSE06, as a median over sites, though 7 of those medians were under 0.1 eV. No formation energy or size of a shift was checked.", "barriers_from_the_fermi_level_eV": {"interface 1": {"electrons": {"HSE06": 1.6, "LAK": 1.27, "r²SCAN": 1.24, "PBEsol": 1.06}, "holes": {"HSE06": 3.97, "LAK": 3.31, "r²SCAN": 3.21, "PBEsol": 2.81}}, "interface 2": {"electrons": {"HSE06": 2.1, "LAK": 1.74, "r²SCAN": 1.69, "PBEsol": 1.4}, "holes": {"HSE06": 3.46, "LAK": 2.84, "r²SCAN": 2.76, "PBEsol": 2.47}}}, "rise_of_an_electron's_energy_towards_interface_2_eV_per_nm": {"HSE06": {"orthorhombic Hf₀.₅Zr₀.₅O₂": 0.35}, "LAK": {"orthorhombic Hf₀.₅Zr₀.₅O₂": 0.32}, "r²SCAN": {"orthorhombic Hf₀.₅Zr₀.₅O₂": 0.31}, "PBEsol": {"orthorhombic Hf₀.₅Zr₀.₅O₂": 0.23}}, "bader_electrons_gained_by_the_electrode_per_nm2_of_interface": {"HSE06": -7.52, "LAK": -7.61, "r²SCAN": -7.37, "PBEsol": -7.01}, "states_at_the_fermi_level_per_eV_and_oxide_atom_by_distance_from_interface_1": {"HSE06": {"2 Å": 0.078, "5 Å": 0.004, "7 Å": 0.0, "9 Å": 0.0, "12 Å": 0.0, "14 Å": 0.001, "16 Å": 0.055}, "LAK": {"2 Å": 0.099, "5 Å": 0.007, "7 Å": 0.0, "9 Å": 0.0, "12 Å": 0.0, "14 Å": 0.003, "16 Å": 0.068}, "r²SCAN": {"2 Å": 0.109, "5 Å": 0.008, "7 Å": 0.0, "9 Å": 0.0, "12 Å": 0.0, "14 Å": 0.004, "16 Å": 0.079}, "PBEsol": {"2 Å": 0.131, "5 Å": 0.012, "7 Å": 0.0, "9 Å": 0.0, "12 Å": 0.0, "14 Å": 0.007, "16 Å": 0.099}}, "atoms_with_over_0.2_muB": {"LAK": {"W67": 0.28}}, "bonds_from_the_electrode_to_the_oxide_in_r²SCAN": {"interface 1": {"W–O": {"per_nm2": 18.0, "mean_angstrom": 2.12}}, "interface 2": {"W–O": {"per_nm2": 20.3, "mean_angstrom": 2.06}}}, "structure_in_r²SCAN": {"lattice_angstrom": [[11.392, 0.0, 0.0], [0.388, 11.673, 0.0], [0.347, 0.543, 26.388]], "atoms_angstrom": ["W 7.81 14.03 -0.02", "W 5.24 15.99 -0.10", "W 8.51 9.47 0.03", "W 5.92 11.50 -0.10", "W 3.38 13.20 0.11", "W 0.84 14.88 0.08", "W 6.72 6.88 0.04", "W 4.10 8.75 0.05", "W 1.56 10.39 -0.00", "W -1.05 12.09 0.14", "W 2.31 5.94 0.07", "W -0.19 7.62 0.00", "W -2.09 4.96 0.01", "W 7.45 16.26 1.54", "W 8.14 11.77 1.59", "W 5.60 13.67 1.57", "W 3.04 15.43 1.58", "W 8.93 7.22 1.57", "W 6.31 9.16 1.55", "W 3.77 10.97 1.58", "W 1.15 12.63 1.58", "W -1.42 14.38 1.60", "W 4.49 6.48 1.57", "W 1.92 8.22 1.55", "W -0.68 9.88 1.57", "W 0.04 5.43 1.60", "W 7.80 14.02 3.18", "W 5.24 15.85 3.15", "W 8.53 9.53 3.16", "W 5.96 11.37 3.16", "W 3.40 13.16 3.20", "W 0.81 14.90 3.20", "W 6.70 6.85 3.14", "W 4.12 8.68 3.16", "W 1.55 10.44 3.17", "W -1.04 12.20 3.21", "W 2.26 5.96 3.18", "W -0.30 7.72 3.17", "W -2.15 5.01 3.17", "W 7.43 16.25 4.70", "W 8.16 11.78 4.76", "W 5.61 13.59 4.73", "W 3.03 15.38 4.67", "W 8.88 7.29 4.69", "W 6.32 9.10 4.68", "W 3.77 10.90 4.68", "W 1.19 12.68 4.72", "W -1.40 14.46 4.74", "W 4.48 6.40 4.64", "W 1.91 8.20 4.67", "W -0.65 9.99 4.70", "W 0.05 5.48 4.72", "W 7.78 14.01 6.35", "W 5.22 15.84 6.30", "W 8.58 9.56 6.31", "W 5.97 11.27 6.32", "W 3.43 13.09 6.33", "W 0.83 14.96 6.36", "W 6.65 6.82 6.25", "W 4.10 8.63 6.29", "W 1.60 10.44 6.29", "W -1.06 12.30 6.34", "W 2.26 5.95 6.28", "W -0.32 7.75 6.27", "W -2.17 5.02 6.29", "W 7.50 16.30 7.88", "W 8.14 11.52 8.12", "W 5.76 13.53 7.91", "W 3.06 15.38 7.67", "W 8.75 7.22 7.80", "W 6.40 9.07 7.78", "W 3.78 10.80 7.74", "W 1.15 12.66 7.80", "W -1.32 14.63 7.94", "W 4.43 6.43 7.64", "W 1.74 8.05 7.79", "W -0.58 10.11 7.76", "W -0.09 5.73 7.93", "O 13.47 13.43 9.50", "O 12.40 17.22 9.92", "O 17.72 5.21 9.74", "O 14.15 4.24 9.51", "O 19.62 10.48 9.97", "O 19.15 7.82 9.52", "O 20.64 12.70 9.55", "O 22.05 2.98 9.86", "O 24.55 8.20 9.80", "O 21.25 6.38 9.29", "Zr 15.07 8.51 10.44", "Zr 13.51 11.85 10.75", "Zr 17.03 12.97 11.07", "Zr 15.83 4.87 10.58", "Zr 19.51 5.89 10.46", "Zr 18.41 9.15 10.95", "Zr 21.56 10.82 10.53", "Zr 20.68 14.14 10.92", "Zr 23.85 3.66 10.59", "Zr 22.72 7.41 10.55", "O 15.07 6.68 11.90", "O 17.62 11.13 11.90", "O 19.64 4.33 11.94", "O 14.27 4.12 11.97", "O 22.01 9.04 11.93", "O 16.57 8.78 11.96", "O 24.42 13.60 12.02", "O 18.88 13.56 11.87", "O 21.18 6.49 11.88", "O 23.39 11.19 11.94", "O 14.17 9.65 12.19", "O 15.20 12.19 12.06", "O 16.66 14.15 12.74", "O 16.99 5.04 12.40", "O 18.69 7.27 12.11", "O 19.55 9.70 12.62", "O 21.03 12.04 12.26", "O 21.84 14.40 12.62", "O 23.25 4.65 12.47", "O 23.86 7.37 12.43", "Hf 13.53 5.77 13.14", "Hf 14.69 14.10 13.27", "Hf 15.95 10.41 13.14", "Hf 16.75 6.98 13.15", "Hf 18.02 3.51 13.26", "Hf 19.24 11.69 13.21", "Hf 20.56 8.04 13.20", "Hf 22.87 12.76 13.27", "Hf 21.36 4.73 13.21", "Hf 23.72 9.34 13.15", "O 15.06 6.54 14.45", "O 17.45 11.24 14.42", "O 14.16 4.06 14.52", "O 19.55 4.25 14.48", "O 16.57 8.74 14.42", "O 21.98 8.86 14.47", "O 19.05 13.41 14.43", "O 24.38 13.54 14.53", "O 21.07 6.38 14.46", "O 23.46 11.03 14.45", "O 15.43 13.10 14.98", "O 14.78 10.49 14.84", "O 17.50 6.11 14.91", "O 16.94 3.51 15.08", "O 19.91 10.83 14.99", "O 19.29 8.11 14.92", "O 21.73 12.80 15.01", "O 21.98 3.82 15.04", "O 24.43 8.45 14.93", "O 23.80 5.81 14.96", "Zr 14.90 8.43 15.73", "Zr 13.77 11.99 15.80", "Zr 17.33 13.13 15.73", "Zr 15.78 5.02 15.79", "Zr 19.36 6.11 15.76", "Zr 18.23 9.67 15.71", "Zr 21.80 10.77 15.78", "Zr 20.67 14.37 15.75", "Zr 23.84 3.80 15.81", "Zr 22.74 7.32 15.76", "O 15.17 6.80 17.04", "O 17.60 11.44 16.99", "O 19.64 4.44 17.03", "O 14.28 4.30 17.11", "O 22.10 9.10 17.02", "O 16.71 8.95 16.99", "O 24.54 13.80 17.09", "O 19.14 13.60 17.01", "O 21.17 6.62 17.02", "O 23.60 11.30 17.01", "O 14.26 9.50 17.43", "O 14.93 12.07 17.55", "O 16.69 14.10 17.52", "O 16.99 5.08 17.52", "O 18.73 7.12 17.51", "O 19.43 9.73 17.47", "O 21.19 11.78 17.55", "O 21.85 14.41 17.53", "O 23.22 4.81 17.54", "O 23.92 7.40 17.51", "Hf 13.54 5.83 18.37", "Hf 14.82 14.10 18.35", "Hf 16.01 10.48 18.27", "Hf 16.85 7.07 18.32", "Hf 18.03 3.49 18.26", "Hf 19.28 11.74 18.25", "Hf 20.45 8.16 18.28", "Hf 22.92 12.85 18.30", "Hf 21.32 4.75 18.29", "Hf 23.78 9.42 18.26", "O 15.08 6.51 19.62", "O 17.52 11.21 19.53", "O 14.10 4.04 19.69", "O 19.55 4.22 19.56", "O 16.54 8.73 19.55", "O 21.98 8.91 19.54", "O 19.05 13.41 19.55", "O 24.42 13.53 19.65", "O 21.04 6.42 19.57", "O 23.49 11.07 19.52", "O 15.50 13.10 20.05", "O 14.82 10.48 20.01", "O 17.52 6.13 20.05", "O 16.85 3.50 19.97", "O 19.94 10.81 19.99", "O 19.29 8.18 20.02", "O 21.76 12.86 20.03", "O 22.03 3.82 20.01", "O 24.45 8.45 19.96", "O 23.78 5.83 20.10", "Zr 14.87 8.48 20.87", "Zr 13.83 12.00 20.86", "Zr 17.39 13.11 20.80", "Zr 15.82 4.96 20.91", "Zr 19.35 6.16 20.87", "Zr 18.27 9.71 20.88", "Zr 21.80 10.82 20.77", "Zr 20.71 14.39 20.84", "Zr 23.80 3.79 20.99", "Zr 22.71 7.39 20.82", "O 15.17 6.83 22.23", "O 17.65 11.49 22.10", "O 19.67 4.49 22.14", "O 14.32 4.33 22.34", "O 22.10 9.20 22.12", "O 16.72 9.01 22.14", "O 24.61 13.78 22.30", "O 19.21 13.65 22.19", "O 21.22 6.67 22.15", "O 23.63 11.26 22.04", "O 14.27 9.57 22.55", "O 15.05 12.11 22.58", "O 16.78 14.27 22.40", "O 17.15 5.17 22.50", "O 18.78 7.29 22.57", "O 19.55 9.85 22.53", "O 21.23 11.99 22.48", "O 22.11 14.59 22.42", "O 23.28 5.02 22.64", "O 24.02 7.60 22.44", "Hf 13.54 6.06 23.35", "Hf 15.04 14.06 23.39", "Hf 16.02 10.50 23.44", "Hf 16.93 7.10 23.38", "Hf 18.06 3.54 23.39", "Hf 19.32 11.80 23.40", "Hf 20.54 8.24 23.44", "Hf 22.90 12.85 23.23", "Hf 21.34 4.83 23.37", "Hf 23.75 9.58 23.32", "O 10.85 8.77 24.61", "O 13.86 14.63 25.01", "O 9.35 6.38 24.65", "O 17.73 6.21 25.02", "O 14.66 10.30 25.06", "O 18.77 13.34 24.86", "O 15.43 17.62 24.82", "O 20.07 15.56 24.69", "O 17.67 11.03 24.60", "O 22.02 13.48 24.88", "O 11.42 -0.25 9.34", "O 15.62 6.69 9.54", "O 10.59 9.07 9.45", "O 5.50 9.25 9.51", "O 3.36 10.63 9.68", "O 4.88 2.84 9.85", "O 6.17 0.72 9.31", "O 8.38 3.86 9.35", "O 5.02 8.62 24.67", "O 1.44 7.20 25.01", "O 9.12 11.05 24.87", "O -0.37 4.53 25.10", "O 5.14 3.78 24.72", "O 0.56 -0.36 24.58", "O 4.14 1.28 24.92", "O 7.97 8.63 25.08"]}, "run_times": ["relaxation with r²SCAN (274 atoms): 97 s on 32 vCPUs (AMD EPYC).", "single point with r²SCAN (274 atoms): 794 s on 32 vCPUs (AMD EPYC).", "single point with HSE06 (274 atoms): 322 s on one H200.", "single point with LAK (274 atoms): 4,591 s on 32 vCPUs (AMD EPYC).", "single point with PBEsol (274 atoms): 509 s on 32 vCPUs (AMD EPYC)."]}